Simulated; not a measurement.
{"formula": "MnO(SO4)", "space_group": "C2/c", "property": "surface energy and band edges", "of": {"face": "(1 0 0)", "termination": "O, with O at 0.47 Å and MnOS at 1.05 Å beneath it as cut"}, "method": {"name": "r²SCAN+U (U = 1.7 eV on Mn) on a slab, with HSE06 for the band edges that are marked so", "program": "dft"}, "notes": ["The cut breaks 7.5 Mn–O (1.95 Å) bonds per nm², for the two new faces together.", "With a U, the d or f electrons at a face may have several states, and no other was sought.", "The slab is bare and stoichiometric. A learned potential (PET-OMat) chose its cut and starting positions, from which r²SCAN+U relaxed it, with its middle held.", "The remaining notes are on the crystal's structure and ground state.", "In our tests on oxides, the gap in r²SCAN with a U missed measured ones by 0.5 eV on average, and was about as often too wide as too narrow.", "r²SCAN+U can choose the wrong magnetic order, or give one to a crystal that really has none."], "caution": "Some of these results are doubtful; see the notes after them.", "values": {"surface_energy_J_per_m2": null, "ionisation_energy_eV": null, "electron_affinity_eV": null}, "structure": {"cell": {"a": 6.458, "b": 7.875, "c": 6.728, "beta": 115.14}, "sites": [["Mn", "4a", 0, 0, 0], ["S", "4e", 0, 0.3281, 0.25], ["O", "4e", 0, 0.9254, 0.25], ["O", "8f", 0.0991, 0.2229, 0.1295], ["O", "8f", 0.1797, 0.4382, 0.4079]], "relaxed_in": "r²SCAN+U (U = 1.7 eV on Mn)", "starting_structure": "a calculated one from the Alexandria database", "slab": {"atoms": 84, "thickness_A": 17.5, "surface_cell": {"a": 6.73, "b": 7.87, "gamma": 90.0}}}, "ground_state": {"method": "r²SCAN+U", "program": "dft", "energy_above_hull_meV_per_atom": 105, "magnetic_order": "antiferromagnetic"}, "notes_on_the_results": {"notes": ["The slab, or the cell that it's set against, may not have kept the crystal's state of spins and orbitals, since the slab has under a quarter of that cell's gap. So its figures are unreliable, and none is given as a value.", "The remaining notes are on the crystal's structure and ground state.", "Another structure of this formula, one from the Materials Project in space group P-1, lies 10 meV per atom below the crystal."], "on_the_method": {"known_error": "None applies, since it gives no value."}}, "run_times": {"this_property": ["The learned potential PET-OMat, first guess at the structure, which DFT may not use (28 atoms): 9 s on 4 vCPUs (AMD EPYC).", "The learned potential PET-OMat, screening and relaxations of candidate slabs, 4 runs: from 3.1 min (at most 96 atoms, 1 face) to 15 min (at most 200 atoms, 5 faces) on 16 vCPUs (AMD EPYC), summing to 30 min.", "r²SCAN+U relaxation in a fixed cell, 8 runs (spin-polarised, cell with vacuum): from 3.8 min (56 atoms, 12 k-points, 12 steps) to 15 min (140 atoms, 24 k-points, 9 steps) on 16 vCPUs (Intel Xeon), summing to 64 min.", "r²SCAN+U single point, 13 runs (spin-polarised): from 25 s (28 atoms, 96 k-points) to 19 min (140 atoms, 54 k-points, cell with vacuum) on 16 vCPUs (Intel Xeon), summing to 71 min.", "r²SCAN+U single point with band energies, 3 runs (spin-polarised): from 16 s (28 atoms, 72 k-points, bands at 1 k-point) to 21 min (140 atoms, 54 k-points, bands at 17 k-points, cell with vacuum) on 16 vCPUs (Intel Xeon), summing to 35 min.", "r²SCAN+U single point with band energies (28 atoms, 24 k-points, bands at 1 k-point, spin-polarised): 15 s on 4 vCPUs (Intel Xeon).", "HSE06 single point with band energies (28 atoms, 24 k-points, bands at 2 k-points, spin-polarised): 56 s on 16 vCPUs (Intel Xeon).", "HSE06 single point, 3 runs (spin-polarised, cell with vacuum): from 4.8 min (56 atoms, 9 k-points) to 16 min (84 atoms, 6 k-points) on 16 vCPUs (Intel Xeon), summing to 32 min.", "Together these used 62 vCPU-hours.", "These runs were for 3 cuts of its faces together."]}}